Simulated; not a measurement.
{"formula": "Ba3PuZr2O9", "space_group": "P-3m1", "property": "magnetic ground state among collinear orders", "method": {"name": "r²SCAN", "program": "dft", "known_error": "On compounds of Ce, Yb and the actinides in our tests, it told rightly whether a magnet has a net moment or is an antiferromagnet in 29 of 41, and gave moments to 30 of 43 that have no magnetic order."}, "notes": ["The moments are spins alone, and a site's is that within a sphere whose radius is about 0.4 of its atom's shortest bond.", "The values with spin–orbit coupling rest on a further run, with no atom moved and the spins started along c. All the others leave it out. A small change in an actinide's spin doesn't show that the coupling matters little.", "A partly filled 5f shell has several states in r²SCAN, and a calculation can end in one that is up to 0.1 eV per atom above the lowest, with another gap and another ranking of the magnetic orders.", "The moments on plutonium are the spins alone, without the orbital moment, which opposes the spin and is usually as large or larger. The real moments on plutonium, and their order, may be quite different, or they may vanish.", "r²SCAN puts the filled 5f levels of plutonium too high and the empty ones too low, so the real gap may be much wider than r²SCAN's, as it was by 1.5 to 2 eV in our tests of three dioxides.", "The nearest spins form triangles, whose three spins can't all be opposed. So a non-collinear order, which this search leaves out, may be lower."], "caution": "Some of these results are doubtful; see the notes after them.", "structure": {"cell": {"a": 6.029, "c": 7.433}, "sites": [["Ba", "1a", 0, 0, 0], ["Ba", "2d", "1/3", "2/3", 0.3261], ["Pu", "1b", 0, 0, 0.5], ["Zr", "2d", "1/3", "2/3", 0.8385], ["O", "3e", 0.5, 0, 0], ["O", "6i", 0.1704, 0.8296, 0.6758]], "relaxed_in": "r²SCAN", "starting_structure": "a calculated one from the Alexandria database"}, "values": {"magnetic_order": "antiferromagnetic", "kind_of_order_is_decided_in_this_method": true, "net_moment_μB_per_formula_unit": 0.0, "site_moments_μB": {"Pu": [3.52, -3.52]}, "with_spin_orbit": {"sizes_of_spin_moments_μB": {"Pu": 3.35}}, "without_it_on_the_same_k_points": {"sizes_of_spin_moments_μB": {"Pu": 3.52}}, "list_of_orders": [{"order": "the ground state's order (spins opposed in 2/3 of the Pu–Pu pairs at 6.03 Å and none at 7.43 Å)", "energy_meV_per_magnetic_atom": -0.7}, {"order": "spins opposed in 2/3 of the Pu–Pu pairs at 6.03 Å and all at 7.43 Å", "energy_meV_per_magnetic_atom": -0.4}, {"order": "spins opposed in none of the Pu–Pu pairs at 6.03 Å and all at 7.43 Å", "energy_meV_per_magnetic_atom": 0.0}, {"order": "parallel spins", "energy_meV_per_magnetic_atom": 0}]}, "ground_state": {"method": "r²SCAN", "program": "dft", "energy_above_hull_meV_per_atom": 17}, "notes_on_the_results": {"notes": ["By their coarse meshes of k-points, the list's energies can be several meV off.", "The lowest orders that were compared lie within 1 meV per magnetic atom of each other, so in this method the crystal would order only below about 10 K, if at all, unless other pairs of spins couple more strongly.", "Spins are opposed in 2/3 of the Pu–Pu pairs at 6.03 Å and in none at 7.43 Å. The spins form alternating (100) layers, 5.2 Å apart. With its spins parallel, the net moment is 4.00 μB per formula unit, which counts the spin outside the spheres too.", "This is the lowest state found from four collinear starts. The list's distances and energies, per Pu, are from rougher runs with fewer k-points, on the structure relaxed from parallel spins. With the full k-points, and relaxed only where that promised a gain, this state lies 0.5 meV per Pu below parallel spins. Relaxing this order promised next to no gain, so its structure is the one to which the parallel start relaxed."]}}